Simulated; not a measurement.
{"property": "hyperfine couplings of a paramagnetic defect, as ESR and ENDOR would see them", "host": "wurtzite GaN", "formula": "GaN", "defect": "Cd on a site of Ga next to a vacancy of N", "symbol": "Cd_Ga–v_N", "charge": 1, "spin_S": "1/2", "method": "Every coupling is calculated by DFT, and not measured, in the plane-wave PAW program VASP 6.6.1 (a patched build), with the tensors as in Szász, Hornos, Marsman and Gali (Phys. Rev. B 88, 075202). Each is under its method's name: the screened hybrid HSE06; DD-PBE0, an unscreened hybrid with a share of 1/ε∞ = 0.184 of exact exchange (with ε∞ from r²SCAN in our DFT code); the meta-GGA r²SCAN; or the GGA PBEsol. With less exact exchange a trapped carrier tends to spread further. The cell has 156 sites, on r²SCAN's lattice from our DFT code, with the Γ point alone, a cutoff of 405 eV and the PAW files Cd_GW, Ga_d_GW and N. The starting structure and the spin came from an earlier search over sites, shapes and spins, in r²SCAN and HSE06 in our DFT code. HSE06 relaxed it at that spin, aiming at forces under 0.05 eV/Å. Each method was then made self-consistent at that one structure and spin, from HSE06's orbitals. To show the one k-point's error, which is probably smaller in the hybrids, PBEsol was also run on a 2×2×2 Monkhorst–Pack mesh. The contact term includes VASP's perturbative term for the core's polarisation at N, which VASP finds with a GGA's potential in every method. It leaves out the frozen core's polarisation at Cd and Ga. The calculation is scalar-relativistic, with no spin–orbit coupling, and so has no g shift and no orbital term. It has no vibrations either. Nuclear spins, moments and abundances are from EasySpin's table, after Stone (IAEA INDC(NDS)-0658 and 0650).", "lab_check": "For nuclei other than transition-metal guests' own, the method passed its check against 73 measured couplings of 45 centres: HSE06's median error in a coupling's size was 7%, with 65 within 30%. DD-PBE0's was 7%, r²SCAN's 10% and PBEsol's 19%. HSE06's median error in 16 measured quadrupole couplings' sizes was 8%, and 58 of 71 centres had the point group of their source's model. Signs weren't checked, and many of the measured values were read from abstracts or from others' tables. Another 8 measured centres have no finished calculation.", "known_error": "In tests in HSE06 on a few centres, the largest coupling of the atom with the most spin changed by up to 7% in a cell twice as large (5 centres, in SiC, AlN, Si₃N₄ and HfO₂), by up to 3% with a higher cutoff and finer grids (9 centres), and by under 1% when relaxed further (10). In the first two of those tests, weaker couplings changed by up to 11% and 6%. All of those were at the Γ point. For five more centres in smaller cells of InGaZnO₄, In₂O₃ and ZnO, three of them at a mean-value point, the higher cutoff and finer grids changed none by over 4%. In narrower gaps the spin reaches further, and the errors are larger: for Se⁺ in Si, in PBEsol, 512 sites on a mesh changed the nearest Si's coupling by about 20%, and a weaker one by over a factor of two. Each PAW file was tested on a few small radicals or free ions, against all-electron X2C in PySCF in the same functional, with the coupling's operator by our own code. Each isotope below has VASP's error in a for the worst test with s-like spin, and for the worst with pure p or d spin, whose a comes from polarisation alone, where there was such a test. Those errors are percentages of the all-electron HSE06 value, and a positive one lies on the side away from zero. With p or d spin, much of r²SCAN's and PBEsol's difference from HSE06 in a is this error in the core's treatment, so b and the atoms' spins compare the functionals more fairly. The field gradients weren't tested in that way. Quadrupole couplings of B, Zn, Ga, Ge and In may be somewhat off. Searching 61 defects again, with three times the random moves, found a lower state at 7 of their 183 stable charges (4%).", "definitions": "Couplings are for H = S·A·I, with the state's whole spin S, and include the sign of the isotope's magnetic moment. The isotropic part a is the contact term. The axial part b is half of the dipolar principal value of largest size, so an axial tensor has a + 2b along its axis and a − b across it. At g = 2, 28.0 MHz splits a line by 1 mT. Vzz is the electric field gradient's principal value of largest size, and η is |Vxx − Vyy|/|Vzz|. In the methods other than HSE06, b and Vzz are from the principal values whose axes lie nearest to HSE06's. An atom's spin is the net spin, in electrons, of all the space that is nearer to it than to any other atom, so a vacancy's is shared among its neighbours. The parts by angular momentum are those within its PAW sphere, which misses much of a diffuse orbital and can take in some of a neighbour's. Places are in Å from the defect's middle. They and the axes are in the Cartesian frame of the primitive cell below. A small v is a vacancy.", "notes": ["In the search this charge was never the lowest, at any Fermi level in the gap, so it would be seen only out of equilibrium, as after light or irradiation."], "structure_in_HSE06": {"in_words": "One Cd lies on a 4-fold site of Ga, with 3 N at 2.17 to 2.18 Å. A 4-fold site of N is empty, 1.74 Å from the Cd.", "atoms_as_element_x_y_z_spin": ["Cd 0.00 -0.82 0.28 0.17", "Ga -1.77 1.83 0.43 0.15", "Ga 1.77 1.82 0.44 0.15", "N -1.73 -1.98 -0.35 0.02", "N 1.73 -1.98 -0.35 0.02", "N 0.00 -0.98 2.46 0.03", "Ga 0.00 0.80 -2.53 0.11"]}, "spin_on_all_atoms_by_element": {"HSE06": {"Cd": 0.17, "Ga": 0.46, "N": 0.37}, "DD-PBE0": {"Cd": 0.17, "Ga": 0.45, "N": 0.38}, "r²SCAN": {"Cd": 0.16, "Ga": 0.43, "N": 0.4}, "PBEsol": {"Cd": 0.15, "Ga": 0.44, "N": 0.41}, "PBEsol on the mesh": {"Cd": 0.15, "Ga": 0.41, "N": 0.44}}, "isotopes": {"¹¹¹Cd": {"I": "1/2", "γ/2π_MHz/T": -9.069, "natural_abundance_percent": 12.8, "tests_on_radicals": {"with s-like spin": {"all_electron_a_in_HSE06_MHz": -3658, "VASP's_error_percent": {"HSE06": -2, "r²SCAN": -4, "PBEsol": 2}}, "VASP's_error_in_b_in_HSE06_percent": 3}}, "⁶⁹Ga": {"I": "3/2", "γ/2π_MHz/T": 10.248, "Q_barn": 0.171, "natural_abundance_percent": 60.108, "tests_on_radicals": {"with s-like spin": {"all_electron_a_in_HSE06_MHz": 1783, "VASP's_error_percent": {"HSE06": -1, "r²SCAN": -3, "PBEsol": 0}}, "with pure p spin": {"all_electron_a_in_HSE06_MHz": -310, "VASP's_error_percent": {"HSE06": 22, "r²SCAN": 31, "PBEsol": 5}}, "VASP's_error_in_b_in_HSE06_percent": -2}}, "¹⁴N": {"I": "1", "γ/2π_MHz/T": 3.078, "Q_barn": 0.02044, "natural_abundance_percent": 99.632, "tests_on_radicals": {"with s-like spin": {"all_electron_a_in_HSE06_MHz": 127, "VASP's_error_percent": {"HSE06": 2, "r²SCAN": 13, "PBEsol": 5}}, "with pure p spin": {"all_electron_a_in_HSE06_MHz": 26.2, "VASP's_error_percent": {"HSE06": 6, "r²SCAN": 67, "PBEsol": 22}}, "VASP's_error_in_b_in_HSE06_percent": 3}}}, "about_the_shells": "No symmetry was imposed on the runs. The approximate point group has those of the crystal's operations that keep the nearby atoms within 0.07 Å (0.2 Å in a flexible network, if its bonds match), and the main spins and their couplings within 15%, in HSE06 or on a mesh if one was run. Spins and tensors are averaged over it, since the supercell and its k-point often have less symmetry than the defect. Where they split like nuclei by more than that, the group found is too low. A shell is the nuclei of one element that lie about as far from the defect's middle and whose principal values match within about 5% of the largest, by symmetry or by chance. Its values are their mean, and its place, neighbours and axis are those of one of them. Only the defect's own atoms, those with the most spin and the most strongly coupled are given, and none that lies nearly as close to the defect's image in the next cell. The values are for one frozen structure, whose spin can be gathered on fewer atoms than ESR finds. A real centre that hops or tunnels between like distortions shows their average, and one on another of the host's sites may differ.", "approximate_point_group": "Cs", "shells": [{"nucleus": "¹¹¹Cd", "count": 1, "role": "the defect's own and the one with the most spin in HSE06", "place_Å": "0.00 -0.82 0.28", "neighbours": "3 N at 2.17 to 2.18 Å", "spin_on_each_atom": {"HSE06": 0.174, "DD-PBE0": 0.169, "r²SCAN": 0.161, "PBEsol": 0.153, "PBEsol on the mesh": 0.152}, "spin_in_its_sphere_in_HSE06": {"s": 0.018, "p": 0.052, "d": 0.006, "f": 0.001}, "isotropic_a_MHz": {"HSE06": -401, "DD-PBE0": -379, "r²SCAN": -314, "PBEsol": -365, "PBEsol on the mesh": -335}, "axial_b_MHz": {"HSE06": -55.7, "DD-PBE0": -55.4, "r²SCAN": -54.0, "PBEsol": -52.4, "PBEsol on the mesh": -53.2}, "principal_values_in_HSE06_MHz": [-512, -346, -344], "axis_of_b_in_HSE06": "0.00 0.95 -0.32"}, {"nucleus": "⁶⁹Ga", "count": 2, "place_Å": "1.77 1.82 0.44", "from_the_nearest_atom_with_the_most_spin_Å": 3.18, "neighbours": "3 N at 1.89 to 1.90 Å", "spin_on_each_atom": {"HSE06": 0.149, "DD-PBE0": 0.145, "r²SCAN": 0.141, "PBEsol": 0.133, "PBEsol on the mesh": 0.133}, "spin_in_its_sphere_in_HSE06": {"s": 0.004, "p": 0.04, "d": 0.008}, "isotropic_a_MHz": {"PBEsol": 83.4, "PBEsol on the mesh": 65.6}, "axial_b_MHz": {"HSE06": 28.2, "DD-PBE0": 28.0, "r²SCAN": 28.3, "PBEsol": 26.3, "PBEsol on the mesh": 27.4}, "principal_values_in_HSE06_MHz": [108, 24.1, 23.8], "axis_of_b_in_HSE06": "0.82 0.47 0.32", "quadrupole_coupling_eQVzz/h_MHz": {"HSE06": 81.3, "DD-PBE0": 80.6, "r²SCAN": 77.7, "PBEsol": 77.4, "PBEsol on the mesh": 76.1}, "η_in_HSE06": 0.03}, {"nucleus": "⁶⁹Ga", "count": 1, "place_Å": "0.00 0.80 -2.53", "from_the_nearest_atom_with_the_most_spin_Å": 3.24, "neighbours": "3 N at 1.89 Å", "spin_on_each_atom": {"HSE06": 0.111, "DD-PBE0": 0.108, "r²SCAN": 0.102, "PBEsol": 0.101, "PBEsol on the mesh": 0.102}, "spin_in_its_sphere_in_HSE06": {"p": 0.025, "d": 0.007}, "isotropic_a_MHz": {"HSE06": -25.9, "DD-PBE0": -22.1, "r²SCAN": -21.1, "PBEsol on the mesh": 0.71}, "axial_b_MHz": {"HSE06": 19.3, "DD-PBE0": 19.3, "r²SCAN": 19.3, "PBEsol": 18.9, "PBEsol on the mesh": 19.6}, "principal_values_in_HSE06_MHz": [-45.2, -45.2, 12.6], "axis_of_b_in_HSE06": "0.00 0.00 1.00", "quadrupole_coupling_eQVzz/h_MHz": {"HSE06": 91.5, "DD-PBE0": 90.8, "r²SCAN": 88.5, "PBEsol": 87.4, "PBEsol on the mesh": 86.5}, "η_in_HSE06": 0.03}, {"nucleus": "⁶⁹Ga", "count": 1, "caution": "Some of these results are doubtful; see the notes after them.", "place_Å": "0.00 -1.05 -4.87", "from_the_nearest_atom_with_the_most_spin_Å": 5.16, "neighbours": "4 N at 1.93 to 1.99 Å", "spin_on_each_atom": {"HSE06": 0.004, "DD-PBE0": 0.004, "r²SCAN": 0.004, "PBEsol": 0.004, "PBEsol on the mesh": 0.003}, "spin_in_its_sphere_in_HSE06": {"s": 0.001, "p": 0.002, "d": 0.001}, "isotropic_a_MHz": {"HSE06": 21.8, "DD-PBE0": 23.6, "r²SCAN": 25.3, "PBEsol": 31.1, "PBEsol on the mesh": 6.27}, "axial_b_MHz": {"HSE06": 1.5, "DD-PBE0": 1.54, "r²SCAN": 1.61, "PBEsol": 1.6, "PBEsol on the mesh": 1.79}, "principal_values_in_HSE06_MHz": [24.8, 20.4, 20.2], "axis_of_b_in_HSE06": "0.00 -0.18 0.98", "quadrupole_coupling_eQVzz/h_MHz": {"HSE06": 14.2, "DD-PBE0": 14.1, "r²SCAN": 14.0, "PBEsol": 13.5, "PBEsol on the mesh": 13.3}, "η_in_HSE06": 0.56, "notes_on_the_results": {"caution": ["Between the one k-point and the mesh, PBEsol differs by over a third in this shell's largest hyperfine coupling, so every method is rough there."]}}, {"nucleus": "⁶⁹Ga", "count": 2, "caution": "Some of these results are doubtful; see the notes after them.", "place_Å": "-3.21 4.52 0.36", "from_the_nearest_atom_with_the_most_spin_Å": 6.23, "neighbours": "4 N at 1.93 to 1.99 Å", "spin_on_each_atom": {"HSE06": 0.003, "DD-PBE0": 0.004, "r²SCAN": 0.004, "PBEsol": 0.004, "PBEsol on the mesh": 0.003}, "spin_in_its_sphere_in_HSE06": {"s": 0.001, "p": 0.002, "d": 0.001}, "isotropic_a_MHz": {"HSE06": 21.8, "DD-PBE0": 23.4, "r²SCAN": 24.8, "PBEsol": 29.4, "PBEsol on the mesh": 8.41}, "axial_b_MHz": {"HSE06": 1.43, "DD-PBE0": 1.47, "r²SCAN": 1.6, "PBEsol": 1.49, "PBEsol on the mesh": 1.61}, "principal_values_in_HSE06_MHz": [24.7, 20.5, 20.2], "axis_of_b_in_HSE06": "0.88 -0.36 -0.32", "quadrupole_coupling_eQVzz/h_MHz": {"HSE06": 12.7, "DD-PBE0": 12.7, "r²SCAN": 12.4, "PBEsol": 12.4, "PBEsol on the mesh": 12.0}, "η_in_HSE06": 0.47, "notes_on_the_results": {"caution": ["Between the one k-point and the mesh, PBEsol differs by over a third in this shell's largest hyperfine coupling, so every method is rough there."]}}, {"nucleus": "⁶⁹Ga", "count": 1, "caution": "Some of these results are doubtful; see the notes after them.", "place_Å": "0.00 0.83 3.00", "from_the_nearest_atom_with_the_most_spin_Å": 3.18, "neighbours": "4 N at 1.89 to 1.96 Å", "spin_on_each_atom": {"HSE06": 0.001, "DD-PBE0": 0.002, "r²SCAN": 0.0, "PBEsol": 0.002, "PBEsol on the mesh": 0.003}, "spin_in_its_sphere_in_HSE06": {"s": 0.001, "p": -0.001}, "isotropic_a_MHz": {"HSE06": 19.9, "DD-PBE0": 19.9, "r²SCAN": 19.2, "PBEsol": 17.6, "PBEsol on the mesh": 38.6}, "axial_b_MHz": {"HSE06": 0.8, "DD-PBE0": 0.83, "r²SCAN": 0.83, "PBEsol": 1.0, "PBEsol on the mesh": 0.89}, "principal_values_in_HSE06_MHz": [21.5, 19.1, 19.1], "axis_of_b_in_HSE06": "0.00 -0.13 0.99", "quadrupole_coupling_eQVzz/h_MHz": {"HSE06": -13.8, "DD-PBE0": -13.7, "r²SCAN": -13.4, "PBEsol": -13.2, "PBEsol on the mesh": -13.2}, "η_in_HSE06": 0.98, "notes_on_the_results": {"caution": ["Between the one k-point and the mesh, PBEsol differs by over a third in this shell's largest hyperfine coupling, so every method is rough there."]}}, {"nucleus": "⁶⁹Ga", "count": 2, "caution": "Some of these results are doubtful; see the notes after them.", "place_Å": "4.81 1.75 0.36", "from_the_nearest_atom_with_the_most_spin_Å": 5.45, "neighbours": "4 N at 1.93 to 1.98 Å", "spin_on_each_atom": {"HSE06": 0.004, "DD-PBE0": 0.004, "r²SCAN": 0.004, "PBEsol": 0.004, "PBEsol on the mesh": 0.003}, "spin_in_its_sphere_in_HSE06": {"s": 0.001, "p": 0.002, "d": 0.001}, "isotropic_a_MHz": {"HSE06": 17.6, "DD-PBE0": 18.9, "r²SCAN": 19.6, "PBEsol": 24.2, "PBEsol on the mesh": 8.73}, "axial_b_MHz": {"HSE06": 1.71, "DD-PBE0": 1.78, "r²SCAN": 1.89, "PBEsol": 1.89, "PBEsol on the mesh": 1.86}, "principal_values_in_HSE06_MHz": [21.0, 16.0, 15.7], "axis_of_b_in_HSE06": "0.75 0.55 0.37", "quadrupole_coupling_eQVzz/h_MHz": {"HSE06": 10.6, "DD-PBE0": 10.6, "r²SCAN": 10.4, "PBEsol": 10.4, "PBEsol on the mesh": 9.97}, "η_in_HSE06": 0.58, "notes_on_the_results": {"caution": ["Between the one k-point and the mesh, PBEsol differs by over a third in this shell's largest hyperfine coupling, so every method is rough there."]}}, {"nucleus": "¹⁴N", "count": 2, "place_Å": "1.59 1.75 2.33", "from_the_nearest_atom_with_the_most_spin_Å": 3.65, "neighbours": "4 Ga at 1.90 to 1.97 Å", "spin_on_each_atom": {"HSE06": 0.03, "DD-PBE0": 0.03, "r²SCAN": 0.031, "PBEsol": 0.029, "PBEsol on the mesh": 0.03}, "spin_in_its_sphere_in_HSE06": {"s": 0.002, "p": 0.021}, "isotropic_a_MHz": {"PBEsol": 4.08, "PBEsol on the mesh": 1.99}, "core's_part_of_a_in_HSE06_MHz": -1.48, "axial_b_MHz": {"HSE06": 1.61, "DD-PBE0": 1.61, "r²SCAN": 1.7, "PBEsol": 1.47, "PBEsol on the mesh": 1.57}, "principal_values_in_HSE06_MHz": [7.6, 2.78, 2.74], "axis_of_b_in_HSE06": "0.47 0.29 0.83", "quadrupole_coupling_eQVzz/h_MHz": {"HSE06": 0.7, "DD-PBE0": 0.69, "r²SCAN": 0.69, "PBEsol": 0.63, "PBEsol on the mesh": 0.58}, "η_in_HSE06": 0.42}], "agreement_between_methods": {"about": "Each is against HSE06. The overlap is 1 − Σ|s − s′|/Σ(|s| + |s′|) over all atoms, and is 1 where their spins are the same. The counts and the mean are over the shells above that have a principal value of 5 MHz or more in HSE06, and the mean is of the changes' sizes, in the principal value whose axis lies nearest to that of HSE06's largest.", "DD-PBE0": {"overlap_of_the_atoms'_spins": 0.98, "shells_with_the_same_sign_of_a": "8 of 8", "same_strongest_shell": true, "mean_change_in_the_largest_principal_value_percent": 5}, "r²SCAN": {"overlap_of_the_atoms'_spins": 0.96, "shells_with_the_same_sign_of_a": "8 of 8", "same_strongest_shell": true, "mean_change_in_the_largest_principal_value_percent": 12}, "PBEsol": {"overlap_of_the_atoms'_spins": 0.93, "shells_with_the_same_sign_of_a": "7 of 8", "same_strongest_shell": true, "mean_change_in_the_largest_principal_value_percent": 27}}, "host_crystal": {"space_group": "P6_3mc", "primitive_cell_Å": ["3.1839 0.0000 0.0000", "-1.5920 2.7574 0.0000", "0.0000 0.0000 5.1846"], "supercell_matrix": [[3, -1, 1], [-2, -3, 2], [1, -2, -2]], "nearest_image_Å": 12.6}, "run_times": ["a rough start in PBEsol or PBEsol+U, an HSE06 relaxation, and the couplings in HSE06 and then in the three other methods, and in PBEsol on a mesh, in VASP (155 atoms): 10,107 s on 32 vCPUs (AMD EPYC)."]}